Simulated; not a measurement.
{"formula": "Mg3In2S6", "space_group": "P3m1", "property": "band gap under pressure", "method": {"name": "r²SCAN+rVV10, from cells of slightly less and more volume with the shape and atoms relaxed, at 0 K", "program": "dft", "known_error": "In our tests of r²SCAN on nine mostly stiff crystals without moments, the gap's dE/d ln V was on average 1.0 eV from the measured one and its dE/dP 7 meV per GPa, though a soft crystal's error per GPa can be many times that."}, "notes": ["The remaining notes are on the crystal's structure and ground state.", "The gap in r²SCAN+rVV10 is typically 20 to 30% too narrow, by our tests."], "structure": {"cell": {"a": 4.072, "c": 17.593}, "sites": [["Mg", "1a", 0, 0, 0], ["Mg", "1a", 0, 0, 0.3952], ["Mg", "1b", "1/3", "2/3", 0.5726], ["In", "1b", "1/3", "2/3", 0.1909], ["In", "1c", "2/3", "1/3", 0.7864], ["S", "1a", 0, 0, 0.2218], ["S", "1a", 0, 0, 0.5363], ["S", "1a", 0, 0, 0.8636], ["S", "1b", "1/3", "2/3", 0.0452], ["S", "1b", "1/3", "2/3", 0.3572], ["S", "1b", "1/3", "2/3", 0.7146]], "relaxed_in": "r²SCAN+rVV10", "starting_structure": "a calculated one from the Alexandria database"}, "values": {"gap_slope_with_pressure_meV_per_GPa": 40.2, "gap_slope_with_log_volume_eV": -2.61, "least_direct_gap_slope_with_log_volume_eV": -3.05, "hydrostatic_bulk_modulus_GPa": 64.8}, "ground_state": {"method": "r²SCAN+rVV10", "program": "dft", "energy_above_hull_meV_per_atom": 106, "band_gap_eV": 1.66, "magnetic_order": "none"}, "notes_on_the_results": {"notes": ["With 2% less and more volume (steps of 0.02 in ln V), and the shape and atoms relaxed, the pressure changes by +1.35 and −1.24 GPa, which is a bulk modulus of 64.8 GPa. Each 1% of volume changes a by 0.36% and c by 0.29%.", "The r²SCAN+rVV10 gap changes by +52 meV when squeezed and by −52 meV when stretched, so dE/d ln V is −2.61 eV and dE/dP is 40.2 meV per GPa.", "The least direct gap changes by +62 meV when squeezed and by −60 meV when stretched, so its dE/d ln V is −3.05 eV and its dE/dP is 47.0 meV per GPa."]}, "run_times": {"this_property": ["r²SCAN+rVV10 relaxation in a fixed cell, 7 runs (11 atoms, 225 k-points): from 7 s (4 steps) to 24 s (7 steps) on 16 vCPUs, summing to 1.7 min.", "r²SCAN+rVV10 single point with band energies, 3 runs (11 atoms, 36 k-points, bands at 28 k-points): 16 to 17 s each on 4 vCPUs (Intel Xeon), summing to 49 s.", "Together these used 31 vCPU-minutes."]}}